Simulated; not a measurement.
{"material": "amorphous SiO₂/largely crystalline HfO₂ with an oxide layer of 50% Ge and 50% Ra", "family": "dipole layers between amorphous silica and largely crystalline hafnia", "design": {"dopant": "Ra", "codopant": "Ge", "share": 50}, "added_cations_1e14_per_cm2": {"Ge": 3.63, "Ra": 3.63}, "method": "Learned potentials made this structure. NEP89 quenched the two films, and PET-MAD relaxed them, and then, with every mass set to 25 u, melted the middle of the stack at 5000 K, held it at 3200 K for 4.5 ps, cooled it to 1400 K in 9 ps and then to 100 K, and relaxed it. r²SCAN at 500 eV (PAW, Γ point, dipole correction) then relaxed it for up to 12 steps, towards 0.12 eV/Å. Atoms tagged 0 stayed where the potentials put them, and those tagged 2 moved as one body. The undoped stacks' and crystalline oxides' values were calculated beforehand in the DFT code, with the same PAW files. A threshold shift is the vacuum step of a blank, which is the same stack with a layer of HfO₂, less this stack's.", "check_against_measurements": "This method missed its check: for six elements, differences between mean shifts were 0.32 V off, where 0.25 was allowed and predicting no change gives 0.44. That supports a large change's direction, and not its size. The other quantities are unchecked. No measured shift was compared for Ge. No measured shift was compared for Ra.", "limits": "There is no silicon channel, gate metal or fixed charge, and the layer was put at the interface by hand. The potentials have no explicit long-range electrostatics. PET-MAD's energies favour large dipoles more than r²SCAN's do, so it probably exaggerates differences between layers. The slab's free faces can set its gap. The melt's height is fixed by an assumed volume for each oxide, which the added thickness mostly repeats.", "note": "This is one small glass. Its step scatters from glass to glass by 0.6 to 1.2 V, depending on the layer, so only the mean of many is a prediction. A state's shares are as the DFT code divides it among the atoms, and another division would give other shares.", "zero_of_the_shifts": "The blank only adds HfO₂ to HfO₂, which should shift nothing, yet its vacuum step lies 0.26 ± 0.05 V from that of the stack with no layer, for an unknown cause. So the zero of these shifts is unsure by about that much, and those from the blank were mostly more negative than the measured ones.", "threshold_shift_of_all_cells_V": {"mean": -0.895, "standard_error": 0.082, "cells": 118, "mean_from_the_stack_with_no_layer": -0.644}, "r2SCAN": {"vacuum_step_hafnia_less_silica_eV": 0.367, "slab_gap_eV": 3.076, "highest_filled_state_shares": {"Si": 0.0, "O": 0.96, "Hf": 0.04, "Ra": 0.0, "Ge": 0.0}, "lowest_empty_state_shares": {"Si": 0.23, "O": 0.62, "Hf": 0.03, "Ra": 0.02, "Ge": 0.11}, "threshold_shift_V": -1.763, "largest_force_left_eV_per_angstrom": 0.085, "dopants": {"Ge": {"effective_coordination_number": 3.94, "oxygen_bond_angstrom": 1.752, "share_of_its_oxygens_on_Si": 0.29, "share_of_its_oxygens_on_Hf": 0.57}, "Ra": {"effective_coordination_number": 6.52, "oxygen_bond_angstrom": 2.828, "share_of_its_oxygens_on_Si": 0.17, "share_of_its_oxygens_on_Hf": 0.96}}, "Si_O_Si_bridges": 43, "oxygens_on_one_Si": 10, "O_O_bonds": 0}, "structure_from_the_learned_potentials": {"cell_angstrom": [10.5, 10.5, 30.0], "elements": "Si O O Si O O O O O O O O O O Si O O O O Si O Si O Si O O O Si O O Si O Si Si O O O O O Si O O Si Si Si Si Si O O O O O O Si Si O O O Si Si Si Si O O O O O O Si Si O O O O Hf O O Hf Hf O O Hf O O O O O Hf Hf O O Hf Hf O O Hf O O O O O Hf O O O Hf Hf Hf O O Hf O O O Hf O O O O O O O O Hf O Hf Hf Hf Hf O O O O O O O O Hf Hf Hf Hf O O O O O O O Ra O O Ge O O O O Ge Ra Ge Ra O O Ge Ra", "tags": "10011111001101001000000010101101100110010001010000011001001111001111100122122122222111111222112121112121222112121222112211221121211122121222111111111111111111111111", "positions_angstrom": [[5.87, 6.132, 9.831], [6.033, 1.217, 6.462], [3.886, 8.082, 8.778], [5.632, 2.381, 12.455], [7.014, 5.3, 10.592], [6.095, 8.145, 12.207], [10.138, 0.581, 9.921], [9.101, 6.388, 13.443], [4.447, 2.524, 8.188], [1.002, 2.716, 5.425], [3.945, 2.441, 12.282], [5.903, 3.502, 13.554], [8.086, 0.843, 8.147], [1.757, 7.303, 9.973], [3.244, 1.565, 8.718], [6.092, 9.52, 7.994], [1.05, 6.788, 12.132], [9.304, 9.105, 8.196], [6.905, 5.936, 6.19], [1.547, 9.244, 6.029], [5.449, 5.414, 8.441], [9.769, 4.477, 8.657], [0.288, 3.91, 7.557], [2.596, 6.413, 6.152], [1.037, 9.764, 11.641], [10.462, 9.365, 5.749], [8.591, 3.786, 12.269], [6.982, 0.121, 7.164], [0.12, 5.252, 9.86], [6.315, 2.663, 10.984], [2.14, 1.703, 6.04], [1.021, 8.506, 13.848], [4.616, 7.362, 12.197], [4.805, 9.402, 8.965], [7.857, 9.764, 6.096], [8.83, 3.393, 9.476], [2.169, 4.487, 11.288], [8.753, 5.523, 7.967], [1.642, 5.239, 5.554], [2.535, 2.841, 11.48], [5.622, 3.816, 6.289], [9.032, 7.354, 6.133], [8.516, 5.862, 6.403], [0.22, 0.702, 11.454], [4.952, 2.414, 6.638], [3.631, 6.259, 14.891], [9.152, 8.893, 6.561], [4.192, 6.049, 6.132], [2.104, 0.169, 5.488], [2.278, 7.878, 5.447], [9.487, 4.816, 5.542], [2.753, 2.146, 10.075], [8.566, 6.454, 17.884], [5.515, 5.344, 6.805], [2.284, 7.912, 8.529], [5.317, 9.717, 10.458], [2.138, 6.531, 7.707], [2.01, 1.713, 7.676], [8.877, 10.322, 9.203], [1.328, 5.856, 10.737], [1.637, 8.409, 12.318], [8.191, 0.83, 13.438], [3.814, 0.082, 8.556], [1.738, 9.137, 7.632], [7.975, 9.661, 10.458], [1.191, 1.961, 11.931], [6.587, 7.587, 9.674], [9.364, 0.917, 12.322], [6.628, 8.798, 10.77], [0.465, 4.179, 5.967], [3.65, 2.209, 5.69], [3.26, 8.312, 12.196], [7.345, 10.129, 24.509], [2.097, 3.118, 24.526], [0.116, 9.721, 15.515], [2.097, 10.122, 24.514], [4.54, 6.615, 24.575], [7.206, 8.315, 20.372], [5.969, 3.118, 23.035], [9.784, 3.122, 24.572], [7.344, 3.125, 24.502], [0.724, 10.123, 23.042], [9.786, 6.625, 24.566], [9.472, 2.985, 16.886], [1.096, 10.087, 20.905], [1.792, 9.656, 16.443], [4.512, 9.991, 17.292], [5.072, 10.414, 19.239], [9.944, 7.921, 18.095], [2.097, 6.625, 24.525], [4.54, 3.113, 24.57], [0.726, 3.124, 23.051], [4.633, 5.7, 19.61], [0.995, 1.41, 18.794], [10.11, 4.873, 22.757], [9.066, 4.519, 18.102], [2.133, 8.37, 22.562], [6.627, 9.03, 18.594], [2.142, 5.706, 14.651], [8.552, 10.054, 14.366], [7.381, 8.372, 22.557], [1.627, 4.955, 20.312], [10.108, 8.374, 22.751], [3.179, 6.516, 20.623], [2.136, 4.875, 22.569], [8.639, 8.373, 24.139], [3.389, 1.365, 24.148], [2.046, 1.366, 20.387], [3.498, 9.14, 19.526], [7.383, 4.88, 22.553], [5.859, 3.792, 15.539], [4.54, 10.115, 24.573], [6.107, 6.71, 20.721], [9.786, 10.123, 24.565], [8.636, 1.373, 24.136], [7.38, 1.374, 22.551], [0.316, 4.936, 18.752], [6.527, 1.437, 18.764], [10.108, 1.376, 22.752], [4.853, 1.366, 22.751], [3.096, 4.413, 19.098], [8.279, 3.442, 19.549], [4.858, 4.869, 22.76], [3.389, 8.365, 24.148], [1.061, 3.098, 20.937], [1.99, 8.213, 20.501], [8.636, 4.873, 24.14], [3.177, 8.522, 17.433], [5.97, 10.119, 23.04], [5.058, 2.144, 16.032], [0.434, 1.279, 15.186], [3.806, 1.441, 19.544], [2.133, 1.378, 22.563], [4.857, 8.367, 22.757], [0.691, 6.682, 20.932], [7.346, 6.624, 24.519], [10.179, 4.208, 14.476], [0.727, 6.624, 23.048], [5.975, 6.619, 23.045], [3.392, 4.866, 24.153], [0.378, 6.58, 14.332], [10.324, 7.544, 15.939], [5.568, 3.883, 20.254], [1.416, 7.875, 18.516], [3.688, 7.669, 15.65], [4.543, 6.923, 18.068], [6.634, 4.128, 17.565], [4.531, 6.462, 13.529], [6.778, 0.344, 16.323], [9.465, 9.646, 17.173], [4.458, 5.142, 15.738], [9.848, 2.617, 15.247], [4.627, 6.384, 10.885], [7.59, 4.881, 15.135], [8.313, 2.141, 14.486], [6.591, 1.03, 12.956], [7.692, 3.732, 10.764], [6.57, 7.243, 16.359], [6.569, 3.161, 19.082], [2.565, 2.493, 17.063], [6.138, 9.964, 20.923], [9.12, 8.516, 19.804], [8.578, 4.76, 13.71], [9.169, 0.875, 19.905]]}, "structure_after_r2SCAN": {"cell_angstrom": [10.5, 10.5, 30.0], "elements": "Si O O Si O O O O O O O O O O Si O O O O Si O Si O Si O O O Si O O Si O Si Si O O O O O Si O O Si Si Si Si Si O O O O O O Si Si O O O Si Si Si Si O O O O O O Si Si O O O O Hf O O Hf Hf O O Hf O O O O O Hf Hf O O Hf Hf O O Hf O O O O O Hf O O O Hf Hf Hf O O Hf O O O Hf O O O O O O O O Hf O Hf Hf Hf Hf O O O O O O O O Hf Hf Hf Hf O O O O O O O Ra O O Ge O O O O Ge Ra Ge Ra O O Ge Ra", "tags": "10011111001101001000000010101101100110010001010000011001001111001111100122122122222111111222112121112121222112121222112211221121211122121222111111111111111111111111", "positions_angstrom": [[5.863, 6.104, 9.859], [6.033, 1.217, 6.462], [3.886, 8.082, 8.778], [5.646, 2.296, 12.386], [6.99, 5.231, 10.587], [6.079, 8.135, 12.205], [10.125, 0.544, 9.963], [9.203, 6.257, 13.323], [4.447, 2.524, 8.188], [1.002, 2.716, 5.425], [3.95, 2.363, 12.22], [5.93, 3.468, 13.415], [8.086, 0.843, 8.147], [1.745, 7.288, 9.949], [3.244, 1.565, 8.718], [6.092, 9.52, 7.994], [1.089, 6.757, 12.114], [9.304, 9.105, 8.196], [6.905, 5.936, 6.19], [1.547, 9.244, 6.029], [5.449, 5.414, 8.441], [9.769, 4.477, 8.657], [0.288, 3.91, 7.557], [2.596, 6.413, 6.152], [1.027, 9.719, 11.682], [10.462, 9.365, 5.749], [8.585, 3.666, 12.209], [6.982, 0.121, 7.164], [0.122, 5.243, 9.848], [6.313, 2.558, 10.889], [2.14, 1.703, 6.04], [1.008, 8.408, 13.884], [4.612, 7.336, 12.244], [4.805, 9.402, 8.965], [7.857, 9.764, 6.096], [8.821, 3.379, 9.426], [2.163, 4.446, 11.264], [8.753, 5.523, 7.967], [1.642, 5.239, 5.554], [2.526, 2.8, 11.481], [5.622, 3.816, 6.289], [9.032, 7.354, 6.133], [8.516, 5.862, 6.403], [0.204, 0.654, 11.512], [4.952, 2.414, 6.638], [3.61, 6.1, 14.912], [9.152, 8.893, 6.561], [4.192, 6.049, 6.132], [2.104, 0.169, 5.488], [2.278, 7.878, 5.447], [9.487, 4.816, 5.542], [2.704, 2.141, 10.049], [8.503, 6.24, 17.881], [5.515, 5.344, 6.805], [2.284, 7.912, 8.529], [5.321, 9.709, 10.45], [2.138, 6.531, 7.707], [2.01, 1.713, 7.676], [8.87, 10.315, 9.221], [1.336, 5.834, 10.735], [1.635, 8.37, 12.37], [8.159, 0.745, 13.481], [3.814, 0.082, 8.556], [1.738, 9.137, 7.632], [7.957, 9.639, 10.445], [1.198, 1.909, 11.941], [6.582, 7.558, 9.688], [9.354, 0.863, 12.376], [6.617, 8.776, 10.783], [0.465, 4.179, 5.967], [3.65, 2.209, 5.69], [3.26, 8.295, 12.22], [7.215, 9.974, 24.7], [1.967, 2.963, 24.717], [0.035, 9.528, 15.579], [1.967, 9.968, 24.705], [4.41, 6.46, 24.766], [7.056, 8.14, 20.546], [5.839, 2.963, 23.226], [9.654, 2.967, 24.763], [7.214, 2.97, 24.693], [0.594, 9.968, 23.233], [9.656, 6.47, 24.757], [9.711, 2.992, 16.845], [0.963, 9.948, 21.098], [1.693, 9.541, 16.548], [4.331, 9.854, 17.439], [4.941, 10.234, 19.398], [9.814, 7.73, 18.2], [1.966, 6.47, 24.716], [4.41, 2.958, 24.761], [0.596, 2.969, 23.242], [4.433, 5.543, 19.8], [0.841, 1.215, 18.97], [9.979, 4.718, 22.948], [9.074, 4.341, 18.149], [2.003, 8.216, 22.753], [6.435, 8.783, 18.765], [2.165, 5.533, 14.502], [8.5, 9.94, 14.361], [7.251, 8.217, 22.748], [1.466, 4.804, 20.527], [9.978, 8.219, 22.942], [3.009, 6.377, 20.839], [2.006, 4.72, 22.76], [8.509, 8.218, 24.33], [3.259, 1.21, 24.338], [1.88, 1.244, 20.545], [3.396, 8.928, 19.678], [7.253, 4.726, 22.744], [5.894, 3.602, 15.44], [4.41, 9.96, 24.764], [5.941, 6.561, 20.911], [9.656, 9.968, 24.756], [8.506, 1.218, 24.327], [7.25, 1.219, 22.742], [0.187, 4.924, 18.956], [6.37, 1.264, 18.801], [9.978, 1.221, 22.943], [4.723, 1.211, 22.942], [2.94, 4.216, 19.394], [8.208, 3.22, 19.524], [4.728, 4.714, 22.951], [3.258, 8.21, 24.339], [0.864, 2.945, 21.13], [1.838, 8.076, 20.682], [8.506, 4.718, 24.33], [3.043, 8.33, 17.592], [5.84, 9.964, 23.231], [5.108, 1.934, 15.832], [0.366, 1.08, 15.154], [3.66, 1.222, 19.729], [2.003, 1.223, 22.754], [4.726, 8.212, 22.948], [0.541, 6.57, 21.132], [7.216, 6.469, 24.709], [10.19, 4.037, 14.346], [0.597, 6.469, 23.239], [5.845, 6.464, 23.236], [3.262, 4.711, 24.344], [0.409, 6.44, 14.336], [10.391, 7.34, 15.978], [5.535, 3.801, 20.127], [1.274, 7.783, 18.665], [3.52, 7.437, 15.792], [4.317, 6.699, 18.222], [6.714, 3.868, 17.422], [4.546, 6.485, 13.597], [6.741, 0.057, 16.427], [9.332, 9.394, 17.172], [4.482, 4.96, 15.671], [9.866, 2.495, 15.214], [4.626, 6.362, 10.915], [7.582, 4.804, 15.025], [8.262, 2.027, 14.564], [6.592, 0.96, 12.902], [7.673, 3.656, 10.733], [6.375, 6.933, 16.6], [6.514, 3.002, 18.99], [2.586, 1.728, 17.05], [6.039, 9.825, 21.083], [8.956, 8.324, 19.876], [8.602, 4.666, 13.645], [8.96, 0.728, 20.231]]}, "run_times": ["melt and quench of 2 cells with the learned potential PET-MAD, 64 runs (164 atoms): 2,034 to 4,594 s each on 4 vCPUs (AMD EPYC, Intel Xeon).", "r²SCAN relaxation, 128 runs (164 atoms): 271 to 3,019 s each on 16 vCPUs (AMD EPYC, Intel Xeon).", "HSE06 single point, 4 runs (164 atoms): 438 to 837 s each on 16 vCPUs (AMD EPYC, Intel Xeon)."]}